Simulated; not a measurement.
{"material": "amorphous In₄₅Ga₂₈Ge₂₇ oxide", "family": "amorphous oxide semiconductors", "design": {"base": "In", "second": "Ge", "second_percent": 27, "third": "Ga", "third_percent": 28, "fourth": null, "fourth_percent": 0}, "nominal_atomic_percent": {"Ga": 10.63, "Ge": 10.25, "In": 17.08, "O": 62.05}, "method": "One cell of this glass, which learned potentials quenched from the melt and DFT then relaxed. One cell's values scatter about the glass's. Springs kept the hot anions from pairing. So fast a quench leaves more disorder than a real glass has, and the composition may really crystallise or unmix. VASP then calculated the cells in r²SCAN+rVV10 at one k-point, without spin. A cell counts as relaxed if no force is over 0.15 eV/Å. A learned potential proposes how the ions follow a strain or a field, and directions in which it slides are pinned. That can leave one cell's modulus a fifth too high. The moduli are Voigt's averages, an upper bound. Neighbours are counted within 1.32 times the cation's usual distance to its three nearest anions, and their means are over the cations. The mean bond length averages each kind of bond's median. The formation energy is from the elements' crystals and molecules, whose runs had their own cutoff and k-meshes, with no correction. The electrons' responses are plain r²SCAN's. The spectrum is of independent electrons on a finer mesh, with the empty bands raised by HSE06's shift. Tauc's line is fitted where α is 30,000 to 200,000 per cm, and no gap is given where it ends well below the cells' lowest transitions. The index is at 633 nm, from ε∞ in a finite field, with that spectrum's dispersion.", "check_against_measurements": {"summary": "Against measurements on dense films and bulk glasses of oxides and oxynitrides, this method's mean error, and its root-mean-square error in a change, were: density 1% low and 5% (45 cases); Young's modulus 18% low and 21% (29 cases); index 1% high and 3% (34 cases); dielectric constant κ 3% low and 37% (76 cases); Tauc gap 13% low and 23% (31 cases, and 1 with no value). Over amorphous materials of all sorts, they were 1% high and 2% for 50 bond lengths, and 1% high and 13% for 53 coordination numbers. No formation energy or thermal conductivity was compared.", "properties": {"density": {"bar": "met", "least_change_taken_as_resolved": "12%"}, "Young's modulus": {"bar": "missed, with an error in a change of 21% (23% among films), against a bar of 11% and 64% for predicting no change", "least_change_taken_as_resolved": "26%"}, "refractive index": {"bar": "missed, with an error in a change of 4.1% among films, against a bar of 3.5% and 19% for predicting no change", "least_change_taken_as_resolved": "7%"}, "dielectric constant κ": {"bar": "missed, with an error in a change of 37% (45% among films), against a bar of 15% and 90% for predicting no change", "least_change_taken_as_resolved": "57%"}, "mean bond length": {"bar": "missed, with an error in a change of 2.7% among films, against a bar of 2% and 22% for predicting no change", "least_change_taken_as_resolved": "4%"}, "mean coordination number": {"bar": "missed, with an error in a change of 13% (15% among films), against a bar of 10% and 69% for predicting no change", "least_change_taken_as_resolved": "17%"}}}, "atoms_in_the_cell": {"Ga": 11, "Ge": 10, "In": 17, "O": 62}, "density_g_per_cm3": 5.582, "youngs_modulus_gpa": 93.176, "mean_coordination": 5.0, "mean_bond_length_angstrom": 2.001, "formation_energy_ev_per_atom": -1.818, "static_dielectric_constant": 10.907, "refractive_index": 1.93, "bulk_modulus_gpa": 90.879, "shear_modulus_gpa": 35.052, "electronic_dielectric_constant": 3.584, "hse06_gap_between_levels_at_gamma_ev": 3.007, "failures": [], "structure_from_the_learned_potential": {"cubic_cell_side_angstrom": 10.983, "positions_angstrom": {"Ga": [[7.094, 1.931, 1.581], [1.55, 7.547, 3.831], [9.232, 8.211, 9.394], [7.806, 5.456, 9.118], [4.589, 3.708, 8.357], [2.572, 9.056, 9.761], [6.048, 10.146, 9.867], [9.206, 7.81, 3.398], [5.288, 0.125, 4.471], [3.543, 6.534, 9.719], [8.497, 6.101, 0.956]], "Ge": [[3.266, 0.848, 9.295], [6.948, 10.1, 2.135], [0.281, 1.295, 5.697], [6.784, 3.957, 6.453], [9.912, 3.312, 2.297], [4.905, 8.077, 4.091], [9.215, 0.023, 10.811], [6.829, 10.643, 7.319], [0.862, 3.922, 7.366], [3.886, 2.053, 2.522]], "In": [[2.552, 3.732, 10.858], [3.555, 5.799, 6.181], [1.267, 0.476, 1.006], [0.723, 6.971, 0.768], [10.167, 9.467, 6.144], [2.605, 9.478, 6.237], [1.52, 3.907, 4.052], [7.939, 2.451, 8.996], [7.433, 7.726, 6.513], [4.049, 8.903, 1.288], [10.549, 3.557, 10.451], [6.747, 5.371, 3.87], [5.744, 4.24, 0.349], [8.028, 1.735, 4.778], [0.897, 7.159, 7.583], [3.484, 2.026, 5.926], [3.771, 5.734, 2.448]], "O": [[10.549, 8.586, 8.158], [7.923, 2.656, 6.867], [2.829, 0.71, 2.299], [7.866, 0.344, 0.959], [8.352, 9.723, 9.939], [8.209, 6.361, 2.753], [10.901, 2.521, 6.895], [7.094, 5.841, 10.791], [5.578, 4.693, 2.344], [5.201, 9.779, 3.137], [5.888, 9.394, 8.134], [9.786, 0.653, 5.01], [6.813, 0.607, 3.2], [0.843, 10.777, 6.391], [0.976, 4.887, 0.514], [10.934, 7.545, 2.786], [0.125, 5.42, 6.956], [2.493, 10.376, 8.512], [0.017, 2.338, 1.29], [6.034, 9.544, 0.688], [0.868, 8.246, 5.519], [3.77, 5.391, 8.302], [8.28, 9.729, 6.998], [9.158, 4.236, 9.09], [4.424, 3.194, 10.084], [2.131, 1.621, 10.433], [1.72, 7.313, 9.717], [9.598, 1.49, 9.904], [2.289, 5.811, 4.239], [2.303, 3.942, 6.237], [3.186, 8.494, 4.358], [5.243, 2.153, 1.452], [3.918, 10.954, 5.767], [9.083, 7.921, 5.201], [3.847, 5.482, 0.237], [5.99, 8.637, 5.335], [8.092, 7.105, 8.416], [5.091, 7.438, 2.426], [7.185, 5.66, 6.03], [8.281, 9.153, 2.603], [7.312, 2.919, 0.014], [4.196, 8.187, 10.141], [4.486, 0.094, 10.237], [6.531, 0.55, 5.83], [9.71, 7.151, 10.922], [2.906, 3.575, 2.385], [4.942, 3.719, 6.489], [10.52, 3.883, 3.801], [4.566, 1.905, 4.136], [2.408, 7.32, 1.998], [8.439, 2.505, 2.754], [9.414, 4.494, 1.091], [2.251, 9.616, 0.493], [1.208, 3.791, 9.062], [4.884, 6.256, 4.639], [10.605, 10.335, 0.574], [1.623, 1.884, 4.72], [3.581, 2.005, 7.998], [6.92, 3.492, 4.706], [6.812, 0.702, 8.762], [6.519, 4.271, 8.375], [2.91, 7.596, 7.181]]}}, "structure_relaxed_by_dft": {"cubic_cell_side_angstrom": 10.969, "positions_angstrom": {"Ga": [[7.092, 1.934, 1.59], [1.555, 7.538, 3.825], [9.22, 8.212, 9.382], [7.791, 5.456, 9.104], [4.58, 3.688, 8.349], [2.563, 9.044, 9.739], [6.053, 10.102, 9.854], [9.197, 7.791, 3.41], [5.291, 0.115, 4.47], [3.545, 6.525, 9.707], [8.486, 6.102, 0.954]], "Ge": [[3.269, 0.845, 9.297], [6.947, 10.086, 2.132], [0.287, 1.294, 5.682], [6.784, 3.958, 6.445], [9.906, 3.321, 2.306], [4.901, 8.08, 4.074], [9.195, 0.02, 10.79], [6.81, 10.652, 7.313], [0.849, 3.919, 7.36], [3.88, 2.023, 2.505]], "In": [[2.544, 3.715, 10.875], [3.557, 5.796, 6.179], [1.25, 0.459, 1.018], [0.728, 6.978, 0.762], [10.149, 9.475, 6.135], [2.599, 9.477, 6.24], [1.525, 3.9, 4.05], [7.928, 2.452, 8.982], [7.393, 7.748, 6.517], [4.046, 8.917, 1.28], [10.535, 3.545, 10.439], [6.729, 5.374, 3.875], [5.735, 4.227, 0.35], [8.026, 1.734, 4.781], [0.891, 7.159, 7.567], [3.496, 2.026, 5.914], [3.764, 5.729, 2.431]], "O": [[10.543, 8.602, 8.154], [7.94, 2.661, 6.859], [2.831, 0.662, 2.299], [7.86, 0.344, 0.964], [8.306, 9.714, 9.918], [8.191, 6.348, 2.758], [10.871, 2.52, 6.876], [7.069, 5.841, 10.781], [5.562, 4.664, 2.353], [5.178, 9.778, 3.102], [5.885, 9.362, 8.102], [9.784, 0.639, 4.979], [6.822, 0.596, 3.219], [0.847, 10.774, 6.401], [0.972, 4.894, 0.515], [10.921, 7.514, 2.786], [0.118, 5.421, 6.935], [2.503, 10.365, 8.485], [0.022, 2.33, 1.302], [6.041, 9.506, 0.685], [0.86, 8.236, 5.511], [3.771, 5.379, 8.289], [8.274, 9.755, 6.993], [9.156, 4.241, 9.074], [4.413, 3.169, 10.084], [2.123, 1.607, 10.438], [1.714, 7.295, 9.7], [9.592, 1.484, 9.879], [2.311, 5.796, 4.23], [2.3, 3.934, 6.238], [3.183, 8.497, 4.361], [5.238, 2.112, 1.431], [3.917, 10.944, 5.766], [9.055, 7.924, 5.213], [3.843, 5.467, 0.24], [6.007, 8.686, 5.29], [8.069, 7.112, 8.404], [5.09, 7.422, 2.413], [7.178, 5.67, 6.038], [8.286, 9.131, 2.58], [7.315, 2.919, 0.012], [4.202, 8.185, 10.129], [4.485, 0.068, 10.238], [6.502, 0.596, 5.843], [9.702, 7.155, 10.908], [2.893, 3.548, 2.359], [4.938, 3.714, 6.471], [10.504, 3.889, 3.823], [4.563, 1.906, 4.123], [2.41, 7.324, 1.994], [8.436, 2.507, 2.766], [9.403, 4.491, 1.089], [2.227, 9.593, 0.49], [1.211, 3.764, 9.054], [4.894, 6.28, 4.661], [10.585, 10.296, 0.554], [1.631, 1.878, 4.697], [3.579, 1.993, 7.987], [6.918, 3.493, 4.698], [6.78, 0.71, 8.766], [6.506, 4.254, 8.374], [2.915, 7.592, 7.178]]}}, "run_times": ["melt and quench on the learned potential PET-MAD-S 1.6 (with VASP's single points, to correct its pressure), 6 runs (100 to 103 atoms): 2,667 to 5,198 s each on 16 vCPUs (AMD EPYC, Intel Xeon).", "r²SCAN+rVV10 relaxation in VASP, 6 runs (100 to 103 atoms): 928 to 9,977 s each on 16 vCPUs (AMD EPYC).", "r²SCAN response to a field in VASP, 4 runs (100 to 103 atoms): 2,188 to 3,995 s each on 16 vCPUs (AMD EPYC, Intel Xeon).", "r²SCAN+rVV10 force constants in VASP, 4 runs (100 to 103 atoms): 1,506 to 2,452 s each on 16 vCPUs (AMD EPYC, Intel Xeon).", "r²SCAN+rVV10 elastic constants in VASP, 6 runs (100 to 103 atoms): 2,575 to 3,350 s each on 16 vCPUs (AMD EPYC, Intel Xeon).", "HSE06 levels in VASP, 4 runs (100 to 103 atoms): 268 to 389 s each on 16 vCPUs (AMD EPYC, Intel Xeon).", "r²SCAN optical spectrum in VASP, 4 runs (100 to 103 atoms): 1,466 to 2,544 s each on 16 vCPUs (AMD EPYC, Intel Xeon)."]}